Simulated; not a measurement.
{"material": "amorphous SiO₂/largely crystalline HfO₂ with an oxide layer of 75% Tl and 25% Lu", "family": "dipole layers between amorphous silica and largely crystalline hafnia", "design": {"dopant": "Tl", "codopant": "Lu", "share": 25}, "added_cations_1e14_per_cm2": {"Lu": 1.81, "Tl": 5.44}, "method": "Learned potentials made this structure. NEP89 quenched the two films, and PET-MAD relaxed them, and then, with every mass set to 25 u, melted the middle of the stack at 5000 K, held it at 3200 K for 4.5 ps, cooled it to 1400 K in 9 ps and then to 100 K, and relaxed it. r²SCAN at 500 eV (PAW, Γ point, dipole correction) then relaxed it for up to 12 steps, towards 0.12 eV/Å. Atoms tagged 0 stayed where the potentials put them, and those tagged 2 moved as one body. The undoped stacks' and crystalline oxides' values were calculated beforehand in the DFT code, with the same PAW files. A threshold shift is the vacuum step of a blank, which is the same stack with a layer of HfO₂, less this stack's.", "check_against_measurements": "This method missed its check: for six elements, differences between mean shifts were 0.32 V off, where 0.25 was allowed and predicting no change gives 0.44. That supports a large change's direction, and not its size. The other quantities are unchecked. No measured shift was compared for Lu. No measured shift was compared for Tl.", "limits": "There is no silicon channel, gate metal or fixed charge, and the layer was put at the interface by hand. The potentials have no explicit long-range electrostatics. PET-MAD's energies favour large dipoles more than r²SCAN's do, so it probably exaggerates differences between layers. The slab's free faces can set its gap. The melt's height is fixed by an assumed volume for each oxide, which the added thickness mostly repeats.", "note": "This is one small glass. Its step scatters from glass to glass by 0.6 to 1.2 V, depending on the layer, so only the mean of many is a prediction. A state's shares are as the DFT code divides it among the atoms, and another division would give other shares.", "zero_of_the_shifts": "The blank only adds HfO₂ to HfO₂, which should shift nothing, yet its vacuum step lies 0.26 ± 0.05 V from that of the stack with no layer, for an unknown cause. So the zero of these shifts is unsure by about that much, and those from the blank were mostly more negative than the measured ones.", "threshold_shift_of_all_cells_V": {"mean": -0.872, "standard_error": 0.071, "cells": 125, "mean_from_the_stack_with_no_layer": -0.607}, "r2SCAN": {"vacuum_step_hafnia_less_silica_eV": 0.028, "slab_gap_eV": 3.222, "highest_filled_state_shares": {"O": 0.68, "Si": 0.0, "Hf": 0.05, "Tl": 0.27, "Lu": 0.0}, "lowest_empty_state_shares": {"O": 0.43, "Si": 0.03, "Hf": 0.04, "Tl": 0.48, "Lu": 0.02}, "threshold_shift_V": -1.599, "largest_force_left_eV_per_angstrom": 0.106, "dopants": {"Lu": {"effective_coordination_number": 5.31, "oxygen_bond_angstrom": 2.19, "share_of_its_oxygens_on_Si": 0.18, "share_of_its_oxygens_on_Hf": 0.82}, "Tl": {"effective_coordination_number": 3.18, "oxygen_bond_angstrom": 2.568, "share_of_its_oxygens_on_Si": 0.25, "share_of_its_oxygens_on_Hf": 0.85}}, "Si_O_Si_bridges": 46, "oxygens_on_one_Si": 4, "O_O_bonds": 0}, "structure_from_the_learned_potentials": {"cell_angstrom": [10.5, 10.5, 29.0], "elements": "O Si Si O O Si Si O O Si O O O O O O Si Si O O O O O Si O O O O O Si O O Si Si Si O O O O O Si O Si O O Si O Si O O O O O O Si Si Si O Si O Si O O O O O Si Si Si O O O O O O O Hf O O Hf Hf O Hf O Hf O O Hf O O O Hf O O Hf O Hf O O Hf O O O O Hf O O O Hf Hf O O O Hf O Hf O Hf O O O Hf O Hf O Hf O O O Hf O O Hf O O Hf O Hf O O O Hf O O Tl O O Lu Tl Tl Lu O Tl O O Tl O Tl", "tags": "01110110100100100000110011110000010110001101001101000110001101001101100012212112121121211212222111121122221221122221211121122112121112212211212211111111111111", "positions_angstrom": [[3.617, 1.126, 7.37], [0.166, 2.885, 10.829], [8.343, 1.484, 11.923], [8.266, 0.828, 10.425], [2.63, 7.328, 5.543], [6.935, 5.666, 11.696], [2.829, 1.622, 11.358], [6.095, 4.151, 5.78], [7.406, 6.178, 13.114], [1.507, 3.139, 6.166], [9.418, 0.23, 5.997], [1.961, 8.463, 9.908], [2.141, 4.634, 5.927], [0.182, 6.115, 5.989], [6.064, 2.693, 10.071], [10.441, 2.784, 5.833], [6.279, 2.517, 5.97], [1.749, 6.162, 6.319], [7.219, 9.412, 6.848], [8.988, 1.961, 7.92], [2.63, 0.054, 11.785], [9.381, 2.751, 11.837], [2.459, 2.173, 5.269], [8.832, 9.543, 6.949], [5.941, 4.372, 12.009], [4.256, 8.595, 11.01], [7.264, 9.078, 13.822], [10.391, 6.694, 11.315], [9.32, 8.074, 6.553], [2.61, 7.685, 8.638], [4.846, 8.746, 6.31], [6.202, 2.205, 7.569], [6.778, 5.261, 6.77], [8.774, 9.605, 13.845], [9.443, 6.507, 6.925], [0.11, 1.587, 9.834], [6.837, 1.939, 12.371], [1.699, 2.822, 7.76], [9.465, 6.393, 8.556], [7.808, 2.2, 5.518], [0.345, 7.578, 12.667], [5.92, 6.654, 10.892], [3.26, 8.761, 6.086], [0.525, 6.934, 14.151], [5.09, 1.649, 5.253], [9.194, 1.832, 6.295], [2.977, 1.507, 9.78], [2.678, 8.984, 11.272], [9.324, 9.931, 8.448], [8.184, 5.384, 10.683], [3.969, 6.852, 8.952], [2.619, 8.9, 7.564], [6.53, 4.688, 8.27], [1.572, 2.629, 11.668], [5.709, 2.834, 11.624], [3.077, 2.262, 8.397], [6.088, 8.315, 7.216], [6.265, 6.781, 6.726], [9.666, 5.769, 10.126], [0.045, 4.354, 10.124], [3.602, 1.123, 5.739], [4.199, 2.292, 11.98], [8.343, 5.433, 6.426], [1.749, 6.509, 7.926], [8.855, 0.593, 13.146], [9.778, 8.777, 12.844], [5.746, 3.326, 8.647], [9.283, 0.917, 9.139], [5.064, 7.603, 9.951], [5.972, 8.356, 8.848], [3.092, 10.142, 5.236], [4.138, 3.494, 8.497], [4.304, 0.632, 17.74], [0.252, 7.836, 21.74], [0.3, 9.587, 23.695], [9.562, 9.833, 18.703], [1.666, 9.585, 22.22], [6.038, 4.509, 18.0], [6.499, 9.568, 17.606], [6.915, 2.578, 22.239], [2.858, 7.682, 19.654], [5.504, 0.833, 21.75], [8.125, 3.172, 18.537], [3.486, 3.836, 17.588], [9.507, 4.329, 23.331], [1.769, 2.267, 20.018], [8.359, 9.583, 23.761], [5.148, 4.333, 19.76], [1.438, 0.965, 17.784], [8.026, 4.328, 21.952], [7.03, 1.671, 17.74], [6.915, 6.079, 22.238], [3.102, 9.583, 23.755], [8.361, 6.082, 23.76], [1.666, 2.584, 22.218], [6.857, 9.764, 20.165], [6.166, 7.965, 19.543], [0.035, 7.662, 17.402], [3.926, 5.907, 19.471], [6.918, 9.58, 22.234], [1.491, 9.313, 20.013], [4.401, 8.98, 19.314], [5.545, 2.578, 23.711], [5.499, 4.328, 21.752], [1.665, 6.085, 22.22], [2.781, 7.835, 21.936], [2.955, 7.565, 17.637], [8.029, 7.83, 21.947], [9.505, 7.831, 23.33], [7.526, 5.923, 17.686], [6.547, 6.027, 20.131], [5.501, 7.824, 21.752], [8.36, 2.578, 23.764], [9.507, 0.832, 23.329], [5.546, 6.077, 23.711], [4.334, 9.13, 17.088], [0.249, 4.334, 21.739], [5.936, 0.852, 19.152], [4.949, 8.562, 15.331], [2.461, 5.896, 15.876], [0.302, 2.584, 23.696], [2.993, 2.107, 18.397], [6.89, 2.714, 20.091], [4.248, 4.332, 23.333], [5.544, 9.581, 23.702], [4.098, 5.712, 17.092], [1.323, 6.448, 20.028], [2.783, 0.833, 21.934], [9.666, 2.187, 19.054], [4.248, 7.831, 23.333], [2.425, 9.308, 15.929], [5.211, 5.558, 15.448], [0.389, 0.727, 19.461], [2.779, 4.337, 21.937], [0.301, 6.082, 23.697], [8.425, 9.059, 17.193], [0.254, 0.838, 21.739], [4.249, 0.831, 23.331], [4.512, 2.362, 19.681], [9.302, 9.714, 15.399], [8.032, 0.831, 21.944], [1.414, 7.605, 16.009], [3.102, 2.584, 23.747], [3.102, 6.086, 23.752], [3.331, 5.311, 13.702], [8.164, 4.223, 16.615], [1.883, 8.155, 12.405], [6.475, 7.232, 14.721], [5.178, 10.477, 13.908], [9.514, 4.636, 14.575], [10.138, 7.83, 19.573], [8.098, 7.674, 18.755], [0.715, 4.496, 18.563], [8.815, 5.087, 18.953], [5.595, 7.129, 17.7], [1.138, 0.79, 15.365], [7.976, 7.257, 16.18], [6.201, 3.016, 15.65]]}, "structure_after_r2SCAN": {"cell_angstrom": [10.5, 10.5, 29.0], "elements": "O Si Si O O Si Si O O Si O O O O O O Si Si O O O O O Si O O O O O Si O O Si Si Si O O O O O Si O Si O O Si O Si O O O O O O Si Si Si O Si O Si O O O O O Si Si Si O O O O O O O Hf O O Hf Hf O Hf O Hf O O Hf O O O Hf O O Hf O Hf O O Hf O O O O Hf O O O Hf Hf O O O Hf O Hf O Hf O O O Hf O Hf O Hf O O O Hf O O Hf O O Hf O Hf O O O Hf O O Tl O O Lu Tl Tl Lu O Tl O O Tl O Tl", "tags": "01110110100100100000110011110000010110001101001101000110001101001101100012212112121121211212222111121122221221122221211121122112121112212211212211111111111111", "positions_angstrom": [[3.617, 1.126, 7.37], [0.144, 2.805, 10.84], [8.288, 1.409, 11.917], [8.215, 0.811, 10.394], [2.63, 7.328, 5.543], [6.937, 5.576, 11.589], [2.809, 1.582, 11.348], [6.095, 4.151, 5.78], [7.507, 5.937, 13.009], [1.507, 3.139, 6.166], [9.418, 0.23, 5.997], [1.939, 8.463, 9.882], [2.141, 4.634, 5.927], [0.182, 6.115, 5.989], [6.038, 2.605, 10.032], [10.441, 2.784, 5.833], [6.279, 2.517, 5.97], [1.749, 6.162, 6.319], [7.219, 9.412, 6.848], [8.988, 1.961, 7.92], [2.582, 0.016, 11.75], [9.383, 2.629, 11.863], [2.459, 2.173, 5.269], [8.832, 9.543, 6.949], [5.839, 4.364, 11.833], [4.231, 8.575, 10.993], [7.234, 8.728, 13.634], [10.391, 6.606, 11.184], [9.32, 8.074, 6.553], [2.61, 7.685, 8.638], [4.846, 8.746, 6.31], [6.202, 2.205, 7.569], [6.778, 5.261, 6.77], [8.694, 9.37, 13.691], [9.443, 6.507, 6.925], [0.101, 1.516, 9.836], [6.822, 1.968, 12.354], [1.699, 2.822, 7.76], [9.465, 6.393, 8.556], [7.808, 2.2, 5.518], [0.312, 7.474, 12.529], [5.969, 6.687, 10.885], [3.26, 8.761, 6.086], [0.428, 6.737, 13.951], [5.09, 1.649, 5.253], [9.194, 1.832, 6.295], [2.959, 1.497, 9.768], [2.648, 8.951, 11.258], [9.324, 9.931, 8.448], [8.147, 5.266, 10.546], [3.969, 6.852, 8.952], [2.619, 8.9, 7.564], [6.53, 4.688, 8.27], [1.554, 2.583, 11.665], [5.674, 2.796, 11.58], [3.077, 2.262, 8.397], [6.088, 8.315, 7.216], [6.265, 6.781, 6.726], [9.646, 5.671, 10.064], [0.006, 4.247, 10.09], [3.602, 1.123, 5.739], [4.177, 2.249, 11.962], [8.343, 5.433, 6.426], [1.749, 6.509, 7.926], [8.678, 0.411, 13.096], [9.768, 8.692, 12.653], [5.746, 3.326, 8.647], [9.258, 0.904, 9.141], [5.068, 7.597, 9.953], [5.972, 8.356, 8.848], [3.092, 10.142, 5.236], [4.138, 3.494, 8.497], [4.24, 0.164, 17.41], [0.192, 7.31, 21.399], [0.241, 9.061, 23.354], [9.461, 9.341, 18.483], [1.607, 9.059, 21.879], [5.946, 3.984, 17.656], [6.398, 9.042, 17.329], [6.856, 2.052, 21.898], [2.756, 7.18, 19.323], [5.444, 0.307, 21.409], [8.06, 2.625, 18.193], [3.401, 3.338, 17.205], [9.447, 3.803, 22.99], [1.707, 1.77, 19.691], [8.3, 9.057, 23.419], [5.065, 3.846, 19.428], [1.39, 0.437, 17.48], [7.967, 3.802, 21.611], [6.981, 1.117, 17.411], [6.856, 5.553, 21.897], [3.042, 9.057, 23.414], [8.301, 5.556, 23.419], [1.606, 2.058, 21.877], [6.768, 9.247, 19.837], [6.059, 7.464, 19.202], [-0.054, 7.218, 17.153], [3.851, 5.415, 19.125], [6.859, 9.054, 21.893], [1.422, 8.801, 19.683], [4.3, 8.485, 18.994], [5.486, 2.052, 23.37], [5.44, 3.802, 21.411], [1.606, 5.559, 21.879], [2.722, 7.309, 21.595], [2.892, 7.082, 17.31], [7.97, 7.304, 21.606], [9.446, 7.305, 22.989], [7.454, 5.406, 17.43], [6.47, 5.501, 19.754], [5.441, 7.298, 21.411], [8.3, 2.052, 23.423], [9.448, 0.306, 22.988], [5.486, 5.551, 23.37], [4.22, 8.693, 16.774], [0.19, 3.808, 21.398], [5.858, 0.35, 18.846], [4.85, 8.229, 14.993], [2.333, 5.448, 15.546], [0.243, 2.058, 23.355], [2.919, 1.629, 18.06], [6.827, 2.172, 19.748], [4.189, 3.806, 22.992], [5.485, 9.055, 23.36], [3.987, 5.224, 16.738], [1.244, 5.926, 19.686], [2.724, 0.307, 21.593], [9.625, 1.674, 18.679], [4.189, 7.305, 22.992], [2.334, 8.895, 15.685], [5.083, 5.151, 15.074], [0.334, 0.213, 19.151], [2.72, 3.811, 21.595], [0.242, 5.556, 23.356], [8.35, 8.598, 16.962], [0.195, 0.312, 21.397], [4.19, 0.305, 22.99], [4.428, 1.881, 19.342], [9.227, 9.398, 15.235], [7.973, 0.305, 21.603], [1.337, 7.191, 15.787], [3.043, 2.058, 23.406], [3.043, 5.56, 23.411], [3.2, 5.21, 13.313], [8.077, 3.729, 16.318], [1.852, 8.08, 12.351], [6.396, 6.858, 14.578], [5.202, 10.097, 13.573], [9.482, 4.376, 14.407], [10.027, 7.312, 19.3], [8.007, 7.173, 18.485], [0.623, 3.972, 18.298], [8.747, 4.549, 18.669], [5.518, 6.622, 17.33], [1.087, 0.372, 15.086], [7.957, 6.781, 15.952], [6.024, 2.535, 15.428]]}, "run_times": ["melt and quench of 2 cells with the learned potential PET-MAD, 64 runs (158 atoms): 1,978 to 5,809 s each on 4 vCPUs (AMD EPYC, Intel Xeon).", "r²SCAN relaxation, 126 runs (158 atoms): 113 to 1,008 s each on 16 vCPUs (AMD EPYC, Intel Xeon).", "HSE06 single point, 3 runs (158 atoms): 393 to 486 s each on 16 vCPUs (AMD EPYC)."]}